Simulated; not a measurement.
{"formula": "KSr2NbO5", "space_group": "Immm", "property": "relaxed structure and formation energy", "method": {"name": "r²SCAN", "program": "dft", "known_error": "On oxides and halides in our tests, it missed measured formation enthalpies by 0.07 eV per atom and volumes by 1% on average. Its competing phases and elements may have used any of our builds. Put on one zero, their energies agreed within 0.13 meV per atom in nine of ten, but about one magnetic run in fifty ended in another state."}, "notes": ["A learned potential took the relaxation's first steps, and DFT finished it. No distortion of lower symmetry was looked for, except any that an order of spins or orbitals brings, so the crystal may be unstable against one.", "The hull is built from a list of measured and predicted phases of these elements, in the same method. Most of those were relaxed by a learned potential and then loosely by DFT, which in a few left the potential's cell as it was.", "In our tests the cohesive energies of 22 transition metals missed by 0.4 eV per atom on average, and a compound carries its elements' errors in proportion.", "A label such as O1 counts that element's sites, in the structure's order.", "The formation energy is relative to bcc K, fcc Sr (ferromagnetic in r²SCAN, unlike the real metal; the moments lower that metal by about 8 meV per Sr atom), bcc Nb and O₂ molecules.", "Our list of phases has no other structure of this formula, so none was compared.", "In a wide-gap oxide of Ti, V, Nb, Ta, Mo or W, the gap in r²SCAN is typically 0 to 15% below the measured edge of absorption, by our tests."], "values": {"formation_energy_eV_per_atom": -2.908, "energy_above_hull_meV_per_atom": 15, "cohesive_energy_eV_per_atom": 5.69, "band_gap_eV": 3.29, "gap_is_direct": false, "least_direct_gap_eV": 3.33, "density_g_per_cm3": 4.51, "volume_Å3_per_atom": 15.84, "magnetic_order": "none", "dimensions_of_bonding": 3, "is_polar": false, "nearest_neighbours_Å": {"Nb–O": 2.0, "Sr–O": 2.45, "K–O": 3.04}, "neighbours": {"K": "10 O (8 at 3.04 and 2 at 3.09 Å)", "Sr": "7 O (2 at 2.45, 1 at 2.56 and 4 at 2.65 Å)", "Nb": "6 O at 2.00 Å [NbO₆ octahedron, angles 85 to 95°]", "O1": "2 Nb at 2.00 Å (180° apart), 2 Sr at 2.56 Å and 2 K at 3.09 Å", "O2": "1 Nb at 2.00 Å, 3 Sr (1 at 2.45 and 2 at 2.65 Å) and 2 K at 3.04 Å"}, "shortest_distances_of_other_pairs_Å": {"Sr–Nb": 3.25, "K–Nb": 3.68, "Sr–Sr": 3.74, "K–Sr": 3.77}, "lowest_mixture_of_other_formulas": [{"formula": "Sr6Nb2O11", "space_group": "P1", "share_of_atoms": 0.704, "formation_energy_eV_per_atom": -3.145, "structure_is_from": "Alexandria"}, {"formula": "K3NbO4", "space_group": "P-1", "share_of_atoms": 0.296, "formation_energy_eV_per_atom": -2.393, "structure_is_by_analogy": true}], "energy_above_that_mixture_meV_per_atom": 15}, "structure": {"cell": {"a": 4.005, "b": 6.181, "c": 11.518}, "sites": [["K", "2a", 0, 0, 0], ["Sr", "4j", 0.5, 0, 0.2778], ["Nb", "2c", 0.5, 0.5, 0], ["O", "2d", 0.5, 0, 0.5], ["O", "8l", 0, 0.218, 0.3718]], "relaxed_in": "r²SCAN", "before_relaxation": {"source": "a calculated one from the Alexandria database", "space_group": "Immm", "cell": {"a": 4.064, "b": 6.253, "c": 11.624}, "sites": [["K", "2a", 0, 0, 0], ["Sr", "4j", 0.5, 0, 0.2783], ["Nb", "2c", 0.5, 0.5, 0], ["O", "2d", 0.5, 0, 0.5], ["O", "8l", 0, 0.2186, 0.3708]]}}, "notes_on_the_results": {"notes": ["Through its 7 O, Sr shares faces with 2 Nb, edges with 6 Sr, and corners with 1 Sr and 2 Nb. Through its 6 O, Nb shares faces with 4 Sr, and corners with 4 Sr and 2 Nb (Nb–O–Nb 180°). That count leaves out K.", "No moments survive from a start with parallel spins.", "The band gap is indirect, from a point near k = (0.17, 0, 1) to Γ. The least direct gap lies at Γ. Here k is in the reciprocal axes of the conventional cell."]}, "run_times": {"relaxation_and_ground_state": ["The learned potential PET-MAD, first guess at the structure, which DFT may not use (9 atoms): 9 s on 4 vCPUs (AMD EPYC).", "r²SCAN single point, 2 runs (9 atoms): 8 s (72 k-points, spin-polarised) and 11 s (300 k-points) on 4 vCPUs.", "r²SCAN relaxation (9 atoms, 72 k-points, 6 steps): 9 s on 4 vCPUs (AMD EPYC).", "r²SCAN single point with band energies, 2 runs (9 atoms, 72 k-points): 5 s (bands at 23 k-points) and 6 s (bands at 97 k-points) on 4 vCPUs.", "Together these used 3.2 vCPU-minutes."]}}